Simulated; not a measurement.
{"subject": "A step of wet etching: the Ge–Ge bond of Ge(GeH₃)(OH)₂–GeH₃, attacked in water by HCl, with 3 further water molecules", "context": "The cluster is a free molecule that stands for one site of germanium, with no lattice to hold it. The etchant is met in hydrochloric acid and the SC-2 clean. Clusters and etchants are crossed systematically, so this needn't be a workable etch, and one step's rate isn't a film's etch rate.", "cluster_smiles": "[OH][Ge:1]([OH])([GeH3])[GeH3:2]", "etchant_smiles": "[ClH:3]", "numbered_atoms": "1 is the centre, 2 leaves it, and 3 or an atom like it attacks. Protons on N, O, S and halogens are free to move, so the names are of the starting forms.", "total_charge": 0, "method": {"search": "A learned potential (OrbMol-v2), with a correction for the solvent that we fitted to DFT, searched at random for the complexes, intermediates and saddles, with protons passing directly or by way of the other molecules. It kept only paths on which the named etchant breaks the named bond, though a water may bind the centre too, and which leave the cluster's other bonds whole. So an attack by another of the molecules, on another bond or on a capping group may be faster. Most of that search ran on a quicker network that we taught to copy the potential, which then refined the lowest. All structures are closed shells, so no path by way of radicals, or of the solid's own electrons and holes, was searched.", "structures_and_vibrations": "B3LYP-D4 in PySCF, in a C-PCM continuum of water with SMD's radii (but at least 2 Å for metals), then converged the lowest candidates, followed each saddle downhill to both its ends by relaxations in short steps, and gave the vibrations, by differences of its forces. Its basis is def2-SVP on H to F, and def2-TZVP on heavier atoms without the main groups' f functions, with diffuse functions on N, chalcogens and halogens. Every structure, vibration and energy here is from DFT or beyond. ", "energies": "Final energies are single points by PySCF, in the def2-TZVPD basis with density fitting, in SMD's continuum of water at 25 °C, with SMD18's radii for Br and I and at least 2 Å for each metal. Elements past Kr have def2's scalar-relativistic core potentials, and there is no other relativity, no spin–orbit coupling and no counterpoise correction. The second continuum is C-PCM, with 1.2 times the van der Waals radii (1.32 Å for H, and at least 2.4 Å for metals) and no surface tensions. The values in a vacuum are on the same structures. There most ions with two or more negative charges don't bind their last electrons, which only the basis holds in. CCSD(T) is a composite estimate of its basis limit in a vacuum, with ωB97M-V's solvation energy added: Hartree–Fock in quadruple zeta, MP2's correlation extrapolated from triple and quadruple zeta (both by PySCF), and Psi4's DLPNO-CCSD(T) less its local MP2 in triple zeta, with its normal cut-offs, but for a tight one on pairs and looser ones on triples. The bases are jun-cc-pV(n+d)Z for H, B to F and Al to Cl, cc-pwCVnZ for the d block, and aug-cc-pwCVnZ less its highest diffuse shell for the heavier p block, with core potentials from Cu on. The d block's outer cores and the heavier p block's d shells are correlated, and other cores are frozen. On 14 small reactions of ours, the local approximation was 0.014 eV (0.6% of their mean size) from canonical CCSD(T) on average, and at most 0.04 eV (3%), and bound every complex a little too weakly.", "charges_and_bond_orders": "Charges, Wiberg's bond orders (both in intrinsic atomic orbitals) and frontier levels are ωB97M-V's in SMD. Atoms are numbered by their lines in that point's own structure, and angles are in degrees.", "free_energies": "A free energy adds to each method's energy the zero-point and thermal terms of a rigid rotor and harmonic oscillator, with Grimme's free-rotor entropy for soft modes, at 1 mol/L. Each state is the lowest arrangement that was found for it, with no symmetry number or entropy of conformers, so values are for one bond. Changes of conformer and of hydrogen bonds, the moves of protons away from an intermediate's centre or within the reactants' and products' complexes, and a metal's uptake of water are all taken to be fast.", "barriers_and_rates": "The barrier is the largest rise in free energy along the path, from the separate reactants, their complex, or any intermediate that is reached before that rise's top. B3LYP-D4, with estimated thermal terms, judges which minima off the path are so reached. But where such a minimum seemed deep enough to raise the barrier, and its way in lay within about 30 kJ/mol of that top, ωB97M-V at 25 °C settles it for all methods. Every method's barrier is along the path that is lowest by ωB97M-V, which needn't be its own lowest. Rates are Eyring's, with no tunnelling or recrossing. The continuum is that of pure water at 25 °C at every temperature, which is a rough stand-in for a hot or concentrated bath, and its own entropy is counted in the energy. Bringing molecules together costs a gas's entropy here, so a barrier from the separate reactants probably grows too fast with temperature, by roughly 15 kJ/mol in 100 K, and these rates give no reliable activation energy."}, "known_errors": "These calculations missed their check against measurements, in every method. On 31 measured rates of molecules in water, ωB97M-V's barriers are 13 kJ/mol (17%) off on average, which is over a hundredfold in rate. It orders 49 of 53 clearly different pairs of molecules' rates rightly, but its differences are about as far off as the measured ones are large. Against 19 etch rates of Si, Ge and their compounds, each taken as one site's barrier, it's 27 kJ/mol (30%) off, and orders only 16 of 21 clear pairs rightly, so it doesn't predict selectivities. Its 22 activation energies are 30 kJ/mol (51%) too low on average. No molecule tested an oxidation, fluoride's attack on Si, or any bond of Si or Ge but Si–O, and nothing tested HfO₂, ZrO₂, a low-k film or any III–V compound but AlN. For bonds of Ge, ωB97M-V rightly makes SiGe slower than Si in TMAH, but with a barrier 40 kJ/mol (46%) too high. That of Ge in H₂O₂ is 57 (83%) too high, which wrongly makes it slower than Si there, though it really etches far faster. In our own tests, three new searches in place of the one, with an earlier and less thorough way of following them up, moved 102 barriers by 4 kJ/mol (6%) on average, 13 of them by over 10, and by at most 26. Converging and vibrating the structures again in a triple-zeta basis on every atom moved 21 smaller cases' barriers by 1.2 kJ/mol (1.4%) on average, and by at most 4. The forces leave out the grid's response. Adding it, on a finer grid, moved 34 structures' free energies by 0.3 kJ/mol on average (0.4% of a typical barrier), and by at most 3.", "separate_reactants": {"about": "The zero of every level is the cluster alone at 1 mol/L, and the etchant together with its waters at 1 mol/L, each in the continuum. That leaves out the coming together of Cl⁻ and H₃O⁺ from a dilute bath, whose free energy is +22 kJ/mol by ωB97M-V at 1 mol/L, from three waters round each.", "cluster": {"centre": "Ge2", "centre's_charge": 0.92, "centre's_neighbours": [{"atoms": "Ge2–Ge5", "group": "GeH₃, which leaves", "length_ang": 2.448, "bond_order": 0.93, "charge": 0.25}, {"atoms": "Ge2–O1", "group": "OH", "length_ang": 1.833, "bond_order": 0.74, "charge": -0.89, "hydrogen_bonds_accepted": 0, "angle_from_the_leaving_atom": 109}, {"atoms": "Ge2–O3", "group": "OH", "length_ang": 1.833, "bond_order": 0.74, "charge": -0.89, "hydrogen_bonds_accepted": 0, "angle_from_the_leaving_atom": 109}, {"atoms": "Ge2–Ge4", "group": "GeH₃", "length_ang": 2.439, "bond_order": 0.95, "charge": 0.28, "angle_from_the_leaving_atom": 123}], "highest_filled_eV": -9.224, "lowest_empty_eV": 0.907}, "etchant_with_its_waters": {"molecules": "Cl⁻ + H₃O⁺ + 2 H₂O", "highest_filled_eV": -9.665}}, "mechanism": "direct: no adduct of the new group was found to lie on the path", "lowest_path_found": [{"point": "the reactants' complex", "molecules": "Ge₃H₉O₂⁺ + Cl⁻ + 3 H₂O", "free_energy_at_25_C_kJ_per_mol": {"ωB97M-V": 2.6, "PBE0-D3(BJ)": 1.6, "r²SCAN-D4": 4.7, "LC-ωPBE-D3(BJ)": 3.9, "ωB97M-V in C-PCM": 1.8}, "energy_without_thermal_terms_by_ωB97M-V_kJ_per_mol": -55.9, "centre": "Ge2", "centre's_charge": 0.86, "centre's_neighbours": [{"atoms": "Ge2–Ge5", "group": "GeH₃, which leaves", "length_ang": 2.443, "bond_order": 0.95, "charge": 0.31}, {"atoms": "Ge2–O1", "group": "OH", "length_ang": 1.813, "bond_order": 0.79, "charge": -0.84, "hydrogen_bonds_accepted": 1, "angle_from_the_leaving_atom": 107}, {"atoms": "Ge2–O3", "group": "OH₂", "length_ang": 1.928, "bond_order": 0.57, "charge": -0.69, "hydrogen_bonds_accepted": 0, "angle_from_the_leaving_atom": 103}, {"atoms": "Ge2–Ge4", "group": "GeH₃", "length_ang": 2.45, "bond_order": 0.94, "charge": 0.31, "angle_from_the_leaving_atom": 127}]}, {"point": "saddle 1", "what": "Between the two ends of its descents, Ge2–Cl6 forms and Ge2–Ge5 breaks.", "unstable_mode_per_cm": "31i", "that_mode_mostly_changes": ["Ge2–Ge5"], "free_energy_at_25_C_kJ_per_mol": {"ωB97M-V": 124.0, "PBE0-D3(BJ)": 122.7, "r²SCAN-D4": 123.7, "LC-ωPBE-D3(BJ)": 141.3, "ωB97M-V in C-PCM": 126.6}, "energy_without_thermal_terms_by_ωB97M-V_kJ_per_mol": 65.0, "centre": "Ge2", "centre's_charge": 1.12, "centre's_neighbours": [{"atoms": "Ge2–Ge5", "group": "GeH₃, which leaves", "length_ang": 3.422, "bond_order": 0.13, "charge": -0.36}, {"atoms": "Ge2–O1", "group": "OH", "length_ang": 1.831, "bond_order": 0.7, "charge": -0.8, "hydrogen_bonds_accepted": 1, "angle_from_the_leaving_atom": 74}, {"atoms": "Ge2–O3", "group": "OH", "length_ang": 1.817, "bond_order": 0.73, "charge": -0.82, "hydrogen_bonds_accepted": 1, "angle_from_the_leaving_atom": 77}, {"atoms": "Ge2–Ge4", "group": "GeH₃", "length_ang": 2.443, "bond_order": 0.9, "charge": 0.33, "angle_from_the_leaving_atom": 81}, {"atoms": "Ge2–Cl6", "group": "Cl", "length_ang": 2.219, "bond_order": 0.81, "charge": -0.39, "hydrogen_bonds_accepted": 0, "angle_from_the_leaving_atom": 167}]}, {"point": "intermediate 1", "what": "an intermediate with the bond broken and a new group on the centre", "molecules": "Ge₂H₅O₂Cl + GeH₃⁻ + H₃O⁺ + 2 H₂O", "free_energy_at_25_C_kJ_per_mol": {"ωB97M-V": 118.9, "PBE0-D3(BJ)": 116.5, "r²SCAN-D4": 115.0, "LC-ωPBE-D3(BJ)": 134.8, "ωB97M-V in C-PCM": 125.9}, "energy_without_thermal_terms_by_ωB97M-V_kJ_per_mol": 67.5, "centre": "Ge2", "centre's_charge": 1.17, "centre's_neighbours": [{"atoms": "Ge2–Ge5", "group": "GeH₃, which leaves", "length_ang": 4.211, "bond_order": 0, "charge": -0.37}, {"atoms": "Ge2–O1", "group": "OH", "length_ang": 1.807, "bond_order": 0.75, "charge": -0.82, "hydrogen_bonds_accepted": 1, "angle_from_the_leaving_atom": 142}, {"atoms": "Ge2–O3", "group": "OH", "length_ang": 1.802, "bond_order": 0.75, "charge": -0.81, "hydrogen_bonds_accepted": 1, "angle_from_the_leaving_atom": 48}, {"atoms": "Ge2–Ge4", "group": "GeH₃", "length_ang": 2.446, "bond_order": 0.9, "charge": 0.33, "angle_from_the_leaving_atom": 96}, {"atoms": "Ge2–Cl6", "group": "Cl", "length_ang": 2.221, "bond_order": 0.8, "charge": -0.39, "hydrogen_bonds_accepted": 0, "angle_from_the_leaving_atom": 76}]}, {"point": "saddle 2", "what": "Between the two ends of its descents, H11 moves from O9 to O3 and H18 moves from O3 to Ge5.", "unstable_mode_per_cm": "504i", "that_mode_mostly_changes": ["Ge5–H18", "O9–H11", "O3–H18", "O3–H11"], "free_energy_at_25_C_kJ_per_mol": {"ωB97M-V": 116.8, "PBE0-D3(BJ)": 112.6, "r²SCAN-D4": 109.0, "LC-ωPBE-D3(BJ)": 128.5, "ωB97M-V in C-PCM": 120.8}, "energy_without_thermal_terms_by_ωB97M-V_kJ_per_mol": 83.9, "note": "By ωB97M-V, with the thermal terms, it lies under a neighbouring minimum, and so is no barrier from that side.", "centre": "Ge2", "centre's_charge": 1.16, "centre's_neighbours": [{"atoms": "Ge2–Ge5", "group": "GeH₃, which leaves", "length_ang": 4.199, "bond_order": 0, "charge": -0.24}, {"atoms": "Ge2–O1", "group": "OH", "length_ang": 1.801, "bond_order": 0.77, "charge": -0.82, "hydrogen_bonds_accepted": 1, "angle_from_the_leaving_atom": 140}, {"atoms": "Ge2–O3", "group": "OH₂", "length_ang": 1.833, "bond_order": 0.68, "charge": -0.73, "hydrogen_bonds_accepted": 0, "angle_from_the_leaving_atom": 43}, {"atoms": "Ge2–Ge4", "group": "GeH₃", "length_ang": 2.448, "bond_order": 0.9, "charge": 0.35, "angle_from_the_leaving_atom": 90}, {"atoms": "Ge2–Cl6", "group": "Cl", "length_ang": 2.212, "bond_order": 0.82, "charge": -0.38, "hydrogen_bonds_accepted": 0, "angle_from_the_leaving_atom": 83}], "other_changing_bonds": [{"atoms": "O3–H11", "length_ang": 1.109, "bond_order": 0.53}, {"atoms": "O3–H18", "length_ang": 1.116, "bond_order": 0.52}, {"atoms": "Ge5–H18", "length_ang": 2.001, "bond_order": 0.37}, {"atoms": "O9–H11", "length_ang": 1.346, "bond_order": 0.3}]}, {"point": "the products' complex", "molecules": "Ge₂H₅O₂Cl + GeH₄ + 3 H₂O", "free_energy_at_25_C_kJ_per_mol": {"ωB97M-V": -15.1, "PBE0-D3(BJ)": -0.7, "r²SCAN-D4": -4.0, "LC-ωPBE-D3(BJ)": -12.4, "ωB97M-V in C-PCM": -14.5}, "energy_without_thermal_terms_by_ωB97M-V_kJ_per_mol": -53.9, "centre": "Ge2", "centre's_charge": 1.17, "centre's_neighbours": [{"atoms": "Ge2–Ge5", "group": "GeH₄, which leaves", "length_ang": 4.143, "bond_order": 0, "charge": 0.38}, {"atoms": "Ge2–O1", "group": "OH", "length_ang": 1.796, "bond_order": 0.75, "charge": -0.84, "hydrogen_bonds_accepted": 1}, {"atoms": "Ge2–O3", "group": "OH", "length_ang": 1.779, "bond_order": 0.82, "charge": -0.88, "hydrogen_bonds_accepted": 0}, {"atoms": "Ge2–Ge4", "group": "GeH₃", "length_ang": 2.444, "bond_order": 0.91, "charge": 0.31}, {"atoms": "Ge2–Cl6", "group": "Cl", "length_ang": 2.238, "bond_order": 0.77, "charge": -0.42, "hydrogen_bonds_accepted": 0}]}], "barrier": {"at_25_C_kJ_per_mol": {"ωB97M-V": 129.3, "PBE0-D3(BJ)": 122.7, "r²SCAN-D4": 123.7, "LC-ωPBE-D3(BJ)": 141.3, "ωB97M-V in C-PCM": 136.9}, "range_over_the_methods_kJ_per_mol": 18.6, "that_range_as_percent_of_ωB97M-V's_barrier": 14, "by_ωB97M-V_it_runs": "from intermediate 3, a side well that is reached more easily than that top, to saddle 1", "its_parts_by_ωB97M-V_kJ_per_mol": {"energy_in_a_vacuum": 121.9, "the_continuum": 2.4, "zero_point_energy": -3.2, "thermal_enthalpy": -6.7, "minus_T_times_entropy": 15.0}, "the_same_rise_by_the_structures'_B3LYP-D4_kJ_per_mol": 134.9}, "rates": [{"celsius": 25, "barrier_by_ωB97M-V_kJ_per_mol": 129.3, "log10_of_the_rate_per_second_with_1_mol_per_L_of_etchant_with_its_parts_together": {"ωB97M-V": -9.9, "PBE0-D3(BJ)": -8.7, "r²SCAN-D4": -8.9, "LC-ωPBE-D3(BJ)": -12.0, "ωB97M-V in C-PCM": -11.2}}, {"celsius": 80, "barrier_by_ωB97M-V_kJ_per_mol": 134.5, "log10_of_the_rate_per_second_with_1_mol_per_L_of_etchant_with_its_parts_together": {"ωB97M-V": -7.0, "PBE0-D3(BJ)": -6.8, "r²SCAN-D4": -7.0, "LC-ωPBE-D3(BJ)": -9.6, "ωB97M-V in C-PCM": -7.7}}], "another_path": {"mechanism": "direct: no adduct of the new group was found to lie on the path", "points": ["the reactants' complex", {"point": "saddle 3", "what": "Between the two ends of its descents, Ge2–Cl6 forms and Ge2–Ge5 breaks.", "unstable_mode_per_cm": "64i", "that_mode_mostly_changes": ["Ge2–Ge5"], "free_energy_at_25_C_kJ_per_mol": {"ωB97M-V": 128.7, "PBE0-D3(BJ)": 127.5, "r²SCAN-D4": 129.5, "LC-ωPBE-D3(BJ)": 144.7, "ωB97M-V in C-PCM": 129.9}, "energy_without_thermal_terms_by_ωB97M-V_kJ_per_mol": 78.2, "centre": "Ge2", "centre's_charge": 1.11, "centre's_neighbours": [{"atoms": "Ge2–Ge5", "group": "GeH₃, which leaves", "length_ang": 3.46, "bond_order": 0.15, "charge": -0.35}, {"atoms": "Ge2–O1", "group": "OH₂", "length_ang": 1.874, "bond_order": 0.6, "charge": -0.7, "hydrogen_bonds_accepted": 0, "angle_from_the_leaving_atom": 86}, {"atoms": "Ge2–O3", "group": "OH", "length_ang": 1.803, "bond_order": 0.77, "charge": -0.81, "hydrogen_bonds_accepted": 1, "angle_from_the_leaving_atom": 73}, {"atoms": "Ge2–Ge4", "group": "GeH₃", "length_ang": 2.445, "bond_order": 0.9, "charge": 0.36, "angle_from_the_leaving_atom": 77}, {"atoms": "Ge2–Cl6", "group": "Cl", "length_ang": 2.225, "bond_order": 0.81, "charge": -0.39, "hydrogen_bonds_accepted": 0, "angle_from_the_leaving_atom": 170}]}, {"point": "intermediate 2", "what": "an intermediate with the bond broken and a new group on the centre", "molecules": "Ge₂H₆O₂Cl⁺ + GeH₃⁻ + 3 H₂O", "free_energy_at_25_C_kJ_per_mol": {"ωB97M-V": 123.8, "PBE0-D3(BJ)": 122.1, "r²SCAN-D4": 122.6, "LC-ωPBE-D3(BJ)": 139.0, "ωB97M-V in C-PCM": 130.4}, "energy_without_thermal_terms_by_ωB97M-V_kJ_per_mol": 76.8, "centre": "Ge2", "centre's_charge": 1.14, "centre's_neighbours": [{"atoms": "Ge2–Ge5", "group": "GeH₃, which leaves", "length_ang": 4.02, "bond_order": 0, "charge": -0.36}, {"atoms": "Ge2–O1", "group": "OH₂", "length_ang": 1.882, "bond_order": 0.59, "charge": -0.7, "hydrogen_bonds_accepted": 0, "angle_from_the_leaving_atom": 92}, {"atoms": "Ge2–O3", "group": "OH", "length_ang": 1.788, "bond_order": 0.79, "charge": -0.83, "hydrogen_bonds_accepted": 1, "angle_from_the_leaving_atom": 54}, {"atoms": "Ge2–Ge4", "group": "GeH₃", "length_ang": 2.45, "bond_order": 0.9, "charge": 0.35, "angle_from_the_leaving_atom": 78}, {"atoms": "Ge2–Cl6", "group": "Cl", "length_ang": 2.185, "bond_order": 0.89, "charge": -0.34, "hydrogen_bonds_accepted": 0, "angle_from_the_leaving_atom": 156}]}, {"point": "saddle 4", "what": "Between the two ends of its descents, H10 moves from O1 to O9.", "unstable_mode_per_cm": "575i", "that_mode_mostly_changes": ["O9–H10", "O1–H10"], "free_energy_at_25_C_kJ_per_mol": {"ωB97M-V": 121.6, "PBE0-D3(BJ)": 117.6, "r²SCAN-D4": 116.5, "LC-ωPBE-D3(BJ)": 135.0, "ωB97M-V in C-PCM": 128.4}, "energy_without_thermal_terms_by_ωB97M-V_kJ_per_mol": 79.7, "note": "By ωB97M-V, with the thermal terms, it lies under a neighbouring minimum, and so is no barrier from that side.", "centre": "Ge2", "centre's_charge": 1.15, "centre's_neighbours": [{"atoms": "Ge2–Ge5", "group": "GeH₃, which leaves", "length_ang": 4.043, "bond_order": 0, "charge": -0.37}, {"atoms": "Ge2–O1", "group": "OH₂", "length_ang": 1.853, "bond_order": 0.64, "charge": -0.75, "hydrogen_bonds_accepted": 0, "angle_from_the_leaving_atom": 93}, {"atoms": "Ge2–O3", "group": "OH", "length_ang": 1.795, "bond_order": 0.78, "charge": -0.83, "hydrogen_bonds_accepted": 1, "angle_from_the_leaving_atom": 54}, {"atoms": "Ge2–Ge4", "group": "GeH₃", "length_ang": 2.447, "bond_order": 0.9, "charge": 0.34, "angle_from_the_leaving_atom": 78}, {"atoms": "Ge2–Cl6", "group": "Cl", "length_ang": 2.19, "bond_order": 0.88, "charge": -0.35, "hydrogen_bonds_accepted": 0, "angle_from_the_leaving_atom": 155}], "other_changing_bonds": [{"atoms": "O1–H10", "length_ang": 1.197, "bond_order": 0.43}, {"atoms": "O9–H10", "length_ang": 1.22, "bond_order": 0.4}]}, "intermediate 1", "saddle 2", "the products' complex"], "barrier_at_25_C_kJ_per_mol": {"ωB97M-V": 133.9, "PBE0-D3(BJ)": 127.5, "r²SCAN-D4": 129.5, "LC-ωPBE-D3(BJ)": 144.7, "ωB97M-V in C-PCM": 140.7}}, "other_minima": [{"point": "intermediate 3", "what": "an adduct", "molecules": "Ge₃H₉O₂Cl + 3 H₂O", "free_energy_at_25_C_kJ_per_mol": {"ωB97M-V": -5.3, "PBE0-D3(BJ)": 0.1, "r²SCAN-D4": 2.9, "LC-ωPBE-D3(BJ)": 0.7, "ωB97M-V in C-PCM": -10.3}, "energy_without_thermal_terms_by_ωB97M-V_kJ_per_mol": -59.2, "centre": "Ge2", "centre's_charge": 0.78, "centre's_neighbours": [{"atoms": "Ge2–Ge5", "group": "GeH₃, which leaves", "length_ang": 2.443, "bond_order": 0.94, "charge": 0.29}, {"atoms": "Ge2–O1", "group": "OH", "length_ang": 1.845, "bond_order": 0.7, "charge": -0.83, "hydrogen_bonds_accepted": 1, "angle_from_the_leaving_atom": 115}, {"atoms": "Ge2–O3", "group": "OH₂", "length_ang": 2.112, "bond_order": 0.36, "charge": -0.72, "hydrogen_bonds_accepted": 0, "angle_from_the_leaving_atom": 93}, {"atoms": "Ge2–Ge4", "group": "GeH₃", "length_ang": 2.443, "bond_order": 0.94, "charge": 0.3, "angle_from_the_leaving_atom": 131}, {"atoms": "Ge2–Cl6", "group": "Cl", "length_ang": 2.529, "bond_order": 0.45, "charge": -0.63, "hydrogen_bonds_accepted": 0, "angle_from_the_leaving_atom": 90}], "imaginary_modes_counted_as_real_per_cm": ["10i"]}], "net_reaction": {"about": "That bond's reaction with the neutral reagent, between separate molecules in the continuum with no explicit water, each at 1 mol/L but for water, which is pure. Against eight measured equilibria, ωB97M-V's net reactions are 28 kJ/mol (109%) too favourable for the four in which HF replaces a borate's OH, and 6 (47%) off on average for the rest.", "smiles": "Cl + [OH][Ge]([OH])([GeH3])[GeH3] >> [GeH4] + [OH][Ge]([OH])([Cl])[GeH3]", "free_energy_at_25_C_kJ_per_mol": {"ωB97M-V": -62.5, "PBE0-D3(BJ)": -56.0, "r²SCAN-D4": -63.3, "LC-ωPBE-D3(BJ)": -55.9, "CCSD(T)": -57.6, "ωB97M-V in C-PCM": -59.6}, "energy_without_thermal_terms_by_ωB97M-V_kJ_per_mol": -60.1}, "other_saddles_or_held_points": {"about": "These are the structures' own B3LYP-D4 energies, with no thermal terms, above the reactants' complex. None is on the paths above.", "list": [{"between": ["the reactants' complex", "intermediate 3"], "is_a_saddle": true, "energy_kJ_per_mol": 24.3, "changing_bonds_ang": ["O–H 1.24", "Ge–Cl 2.82", "O–H 1.18"]}, {"between": ["intermediate 3", "intermediate 2"], "is_a_saddle": true, "energy_kJ_per_mol": 164.9, "changing_bonds_ang": ["Ge–Ge 3.58"]}]}, "starts_in_the_search": 9284, "series": ["Ge–GeH₃, with OH or GeH₃ on the centre, in which what changes is the number of GeH₃ groups on the centre", "Ge(GeH₃)–GeH₃, with H or OH on the centre, in which what changes is the number of OH groups on the centre", "Ge(GeH₃)–GeH₃, with OH or F on the centre, in which what changes is the number of F groups on the centre", "M(OH)₂ with two M′H₃ groups, one of which leaves, in which what changes is the elements M and M′", "Ge(GeH₃)(OH)₂–GeH₃ with each etchant"], "structures_ang": {"the separate cluster": ["O -1.349 -1.132 1.211", "Ge -0.415 0.057 0.174", "O -1.645 1.314 -0.341", "Ge 1.050 1.229 1.732", "Ge 0.430 -1.097 -1.813", "H -1.805 -1.797 0.670", "H -2.152 1.022 -1.116", "H 0.211 1.858 2.860", "H 2.054 0.228 2.332", "H 1.812 2.332 0.977", "H 1.154 -0.086 -2.721", "H 1.410 -2.206 -1.389", "H -0.755 -1.722 -2.577"], "the reactants' complex": ["O 1.020 -0.154 1.257", "Ge 0.700 0.626 -0.348", "O -1.113 0.075 -0.703", "Ge 0.502 3.062 -0.179", "Ge 1.991 -0.623 -2.004", "Cl -0.580 1.418 3.352", "O -2.680 0.894 1.152", "O -1.258 -2.472 -0.856", "O 0.410 -2.816 1.234", "H 0.558 0.328 1.993", "H -1.213 -0.947 -0.800", "H 0.824 3.649 -1.564", "H -0.932 3.422 0.235", "H 1.520 3.553 0.860", "H 1.289 -0.479 -3.363", "H 2.047 -2.095 -1.570", "H 3.403 -0.020 -2.062", "H -1.780 0.403 0.010", "H -2.056 1.106 1.898", "H -3.093 1.741 0.921", "H -0.846 -2.787 -1.676", "H -0.624 -2.717 -0.127", "H 1.226 -3.302 1.044", "H 0.685 -1.866 1.296"], "saddle 1": ["O -0.269 0.707 1.414", "Ge 0.175 1.804 0.016", "O -0.436 1.069 -1.529", "Ge 2.380 2.855 0.085", "Ge 2.100 -1.006 -0.310", "Cl -1.461 3.280 0.271", "O -2.842 -0.179 -1.369", "O -2.172 -0.990 0.951", "O -0.852 -3.179 0.643", "H 0.481 0.110 1.609", "H 0.209 0.376 -1.777", "H 2.955 2.723 -1.328", "H 3.190 2.075 1.126", "H 2.181 4.325 0.494", "H 1.896 -1.157 1.279", "H 1.402 -2.418 -0.640", "H 3.586 -1.583 -0.314", "H -3.565 0.468 -1.366", "H -2.014 0.344 -1.527", "H -1.454 -0.303 1.184", "H -2.528 -0.694 0.026", "H -1.679 -1.880 0.818", "H -1.280 -3.801 0.031", "H -0.001 -2.944 0.213"], "intermediate 1": ["O 0.665 2.490 -0.964", "Ge 0.848 0.716 -1.253", "O 1.088 0.202 0.458", "Ge 2.507 -0.007 -2.898", "Ge 0.490 -3.018 0.660", "Cl -1.197 0.027 -1.782", "O -1.393 3.093 0.745", "O -2.422 -0.934 1.905", "O -0.742 1.009 2.081", "H 0.730 3.009 -1.784", "H 0.029 0.687 1.487", "H 3.867 0.469 -2.376", "H 2.122 0.656 -4.225", "H 2.400 -1.535 -2.953", "H -1.055 -3.117 1.105", "H 0.948 -4.244 1.575", "H 0.277 -3.892 -0.661", "H 1.056 -0.808 0.544", "H -2.242 3.022 0.282", "H -0.702 2.977 0.046", "H -2.819 -1.192 2.753", "H -1.904 -1.718 1.618", "H -1.104 1.842 1.596", "H -1.446 0.266 2.041"], "saddle 2": ["O 0.550 2.547 -0.930", "Ge 0.539 0.803 -1.380", "O 0.893 0.100 0.275", "Ge 2.038 -0.027 -3.128", "Ge 0.558 -2.991 0.419", "Cl -1.592 0.323 -1.727", "O -1.296 3.179 1.047", "O -2.350 -1.152 1.992", "O -0.512 0.840 2.147", "H 0.550 3.134 -1.705", "H 0.273 0.455 1.123", "H 1.773 -1.534 -3.194", "H 3.454 0.315 -2.655", "H 1.639 0.709 -4.410", "H -0.842 -3.370 1.084", "H 1.445 -4.003 1.253", "H 0.391 -3.873 -0.886", "H 0.853 -1.015 0.311", "H -0.645 3.079 0.314", "H -1.008 3.964 1.538", "H -2.738 -1.446 2.831", "H -1.826 -1.916 1.682", "H -0.898 1.707 1.849", "H -1.249 0.175 2.149"], "the products' complex": ["O 1.011 -0.232 -0.441", "Ge -0.333 -0.280 -1.632", "O -1.313 -1.700 -1.198", "Ge -1.655 1.751 -1.947", "Ge -0.917 1.172 2.204", "Cl 0.699 -0.835 -3.539", "O 1.380 -2.043 1.533", "O 0.026 -3.785 -0.086", "O 2.071 2.254 -0.198", "H 1.426 0.667 -0.357", "H 1.481 2.711 0.424", "H -2.231 1.688 -3.368", "H -2.759 1.749 -0.884", "H -0.699 2.937 -1.779", "H -1.630 -0.003 1.517", "H -0.640 2.280 1.174", "H -1.817 1.735 3.320", "H -0.790 -2.472 -0.852", "H 0.852 -1.770 2.299", "H 1.252 -1.320 0.869", "H 0.677 -4.204 -0.670", "H 0.560 -3.257 0.560", "H 2.939 2.265 0.235", "H 0.409 0.691 2.815"], "saddle 3": ["O 0.056 -1.351 0.008", "Ge 0.821 0.014 1.040", "O -0.527 1.048 1.642", "Ge 2.989 0.747 0.178", "Ge -0.049 2.134 -1.553", "Cl 1.074 -1.176 2.902", "O -2.876 -0.209 2.330", "O -2.271 -2.096 0.532", "O 0.455 -1.300 -2.507", "H -0.928 -1.675 0.225", "H -0.719 1.664 0.900", "H 3.053 2.244 0.488", "H 2.961 0.442 -1.321", "H 4.058 -0.061 0.930", "H 0.170 1.313 -2.917", "H 0.879 3.352 -1.996", "H -1.422 2.796 -2.028", "H -2.577 -1.473 1.251", "H -2.039 0.290 2.173", "H -2.835 -0.488 3.258", "H -2.266 -2.981 0.930", "H 0.221 -1.325 -1.012", "H 1.365 -1.564 -2.719", "H 0.406 -0.345 -2.733"], "intermediate 2": ["O 0.411 -1.561 0.288", "Ge 1.085 -0.004 1.103", "O -0.345 1.033 1.381", "Ge 2.998 0.823 -0.183", "Ge -0.684 2.352 -1.633", "Cl 1.473 -0.785 3.106", "O -2.556 -0.261 2.377", "O 0.080 -1.296 -2.225", "O -1.668 -2.531 1.281", "H -0.461 -1.992 0.711", "H -0.545 1.532 0.522", "H 3.245 2.243 0.334", "H 2.546 0.783 -1.644", "H 4.154 -0.135 0.118", "H -0.525 1.242 -2.788", "H 0.404 3.329 -2.274", "H -1.939 3.054 -2.327", "H -0.137 -0.354 -2.401", "H -3.356 0.093 1.959", "H -1.813 0.287 2.024", "H 0.902 -1.461 -2.715", "H 0.284 -1.473 -0.735", "H -1.463 -3.170 1.983", "H -2.089 -1.747 1.737"], "saddle 4": ["O 0.423 -1.590 0.392", "Ge 1.131 -0.052 1.145", "O -0.267 1.030 1.456", "Ge 3.028 0.782 -0.157", "Ge -0.680 2.346 -1.561", "Cl 1.572 -0.783 3.162", "O -2.484 -0.268 2.387", "O 0.110 -1.323 -2.181", "O -1.593 -2.489 1.375", "H -0.579 -2.054 0.855", "H -0.475 1.530 0.603", "H 3.310 2.191 0.372", "H 2.561 0.777 -1.615", "H 4.186 -0.189 0.100", "H -0.587 1.212 -2.700", "H 0.406 3.286 -2.260", "H -1.942 3.064 -2.228", "H -0.132 -0.386 -2.345", "H -3.279 0.094 1.965", "H -1.734 0.293 2.062", "H 0.939 -1.453 -2.668", "H 0.319 -1.509 -0.615", "H -2.051 -1.671 1.768", "H -2.183 -2.841 0.687"], "intermediate 3": ["O 0.079 -0.265 1.611", "Ge 0.775 0.688 0.193", "O -0.984 0.159 -0.852", "Ge 0.196 3.061 0.165", "Ge 2.191 -0.618 -1.309", "Cl 2.782 1.200 1.643", "O -3.143 1.193 0.366", "O -1.239 -2.466 -1.179", "O 0.177 -2.944 1.092", "H 0.634 -0.095 2.390", "H -1.105 -0.827 -0.998", "H -1.066 3.317 -0.680", "H -0.050 3.505 1.618", "H 1.384 3.842 -0.423", "H 1.384 -1.175 -2.497", "H 2.798 -1.777 -0.499", "H 3.315 0.296 -1.828", "H -1.807 0.497 -0.402", "H -3.207 0.898 1.288", "H -2.965 2.146 0.427", "H -0.736 -2.742 -1.960", "H -0.696 -2.760 -0.402", "H 1.104 -3.150 0.897", "H 0.179 -1.983 1.337"]}, "run_times": ["search by a learned potential (OrbMol-v2) plus a model of solvation (24 atoms): 646 s on 32 vCPUs (AMD EPYC).", "convergence of saddles, with the descents to their ends, by B3LYP-D4 in C-PCM water, in PySCF, 6 runs (24 atoms): 345 to 1,293 s each on 8 vCPUs (AMD EPYC).", "relaxation of the lowest candidates by B3LYP-D4 in C-PCM water, in PySCF, 5 runs (24 atoms): 376 to 811 s each on 8 vCPUs (AMD EPYC).", "vibrations by B3LYP-D4 in C-PCM water, in PySCF, 10 runs (13 to 24 atoms): 180 to 1,199 s each on 16 vCPUs (AMD EPYC, Intel Xeon).", "def2-TZVPD single points in PySCF, in four functionals in SMD water, and in ωB97M-V also in C-PCM and a vacuum, 15 runs (2 to 24 atoms): 9 to 1,349 s each on 4 vCPUs (AMD EPYC, Intel Xeon).", "search by a learned potential (OrbMol-v2) plus a model of solvation, 2 runs (11 to 13 atoms): 85 to 124 s each on 16 vCPUs (AMD EPYC, Intel Xeon).", "relaxation of the lowest candidates by B3LYP-D4 in C-PCM water, in PySCF, 5 runs (2 to 13 atoms): 16 to 324 s each on 4 vCPUs (AMD EPYC).", "vibrations by B3LYP-D4 in C-PCM water, in PySCF, 4 runs (2 to 11 atoms): 7 to 247 s each on 4 vCPUs (AMD EPYC).", "search by a learned potential (OrbMol-v2) plus a model of solvation, 3 runs (2 to 10 atoms): 9 to 35 s each on 4 vCPUs (AMD EPYC)."]}